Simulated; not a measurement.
{"film": "Mo", "face": "Mo(110)", "precursor": "MoOF4", "co_reactants": ["SiH4"], "about": "A calculated cycle of thermal atomic layer deposition (ALD), in growth on one face of the film itself, so it says nothing of nucleation on another material. Its values are calculated, and use a measurement only where they say so. The precursor and the process may never have been tried, and volatility wasn't calculated. * marks an adsorbed species, (g) a gas and (s) a solid. Formulas show which atoms are joined, and no multiple bonds.", "caveat": "In rev-vdW-DF2's tests of this slab with Cl, CO and an adatom, a finer k-mesh than the energies' moved an energy of adsorption by up to 0.03 eV (1.5%), a wider cell (where the site was the same) by 0.02 eV (0.8%), and more held layers by 0.02 eV (0.9%), where the percentages are of those energies' mean size.", "series": ["Thermal ALD on Mo(110) with SiH4, in which the metal's precursor changes", "Thermal ALD on Mo(110) from MoOF4, in which the co-reactant changes", "Thermal ALD from MoOF4 and SiH4, in which the film or its face changes"], "conditions": "MoOF4 at 10 Pa for 2 s, then SiH4 at 100 Pa for 10 s, each followed by 5 s in vacuum.", "method": {"slab": "The slab was cut from the crystal at rev-vdW-DF2's lattice (a = 3.149 Å), and is 6.7 Å thick, with its lowest 50% of atoms held.", "dft": "Plane-wave PAW DFT in our DFT code. Each adsorbed fragment and each step was calculated alone on a slab about 11 to 14 Å wide. Learned potentials proposed poses and paths, and rev-vdW-DF2 gave the structures and the adsorbates' harmonic vibrations. r²SCAN+rVV10, optB88-vdW and RPBE are single points on those. optB88-vdW is close kin to rev-vdW-DF2, so their agreement shows little. RPBE has no dispersion, and can leave a molecule unbound on those structures, which acts as a false barrier to its landing, so its kinetics means little for bulky precursors.", "network": "The steps were listed by rule: the loss of each ligand, the scissions of small fragments, chosen transfers of H and of ligands, and the ways to volatile products. A step outside that list may be faster. A metal complex or silane that any of our cycles doses is taken only in the pose in which it lands, even where a step makes it on the face. Some have a form that is lower by 0.2 to about 2 eV, so such a step can be far too slow.", "rates": "Harmonic transition-state theory, on the adsorbates' own modes less a saddle's lowest, with those under 50 cm⁻¹ raised to that, and ideal gases with their full entropy. There's no tunnelling, and equivalent paths count once. Diffusion and a molecule's landing in its adsorbed state are assumed to have no barrier. An atom joins or leaves a solid, with no barrier, as a bare adatom. On a flat face a lone one usually lies well above the solid, so the last ligand may leave more easily at a real step or island. A metal atom can also do so with one of the face's O, as at a kink, and in a further run with one halogen. Either can give etching, which may or may not be real. Where DFT's layers of a compound film's own elements, or of Al or Zn, gather into islands, atoms also pass straight between those and the solids, which can speed etching as well as growth, though a step's values are a lone adatom's. Other atoms first have to leave theirs.", "simulation": "Our own mean-field rate equations, with 15 sites a nm² and nothing fitted to measurements, ran from the clean face for up to 100 cycles. Residues can go on building up for thousands, so even a growth that isn't marked as still changing may later fall, or stop. By-products never return, one with a metal, Si or B but no C or H leaves no faster than its vapour pressure in that functional allows (where it isn't also a reactant, and the calculated solids and 100 Pa of O2 can make it up; RPBE's is often many powers of ten above the others', and can give false etching), and the face keeps its structure. In a cycle, residues stay on top and block the face, and a solid that their chemical potentials favour is only noted. The precursor was also run by itself, on the steps that all its cycles on this face share, and once more with its metal's carbides, nitrides, oxides and phosphides free to grow and one atomic layer of the film within reach. Any carbon of its own can also become graphite, with no barrier, in a third such run, and in no other. In those three its own O, and its N except on a nitride, are crowded as its other fragments are. No other solid has a surface of its own, so the model can miss the growth of an oxide that ends a real window. The cycles ended sooner only where they repeated exactly, or were very slow to integrate. Any others are marked as still changing if their deposit varied by over 5% plus 0.005 atoms a nm² in the last 30, unless they swing. A swing's mean can depend on the time steps. Si or B that nothing takes up stays adsorbed, so its dose limits itself by assumption. Bare foreign adatoms that are under 1e-20 a site name no solid, unless the face also holds islands of them, or bare carbon chains.", "crowding": "A fragment's binding weakens as in DFT's layers of it, or of one with the same two or more atoms other than H, and steeply beyond the densest, which a small cell can make too sharp for a large ligand. Any other, and NH3, is raised by the layer's spreading pressure times its van der Waals footprint, and if it's volatile by at most its binding. Any attraction in DFT's layers is left out, unless single atoms gather into islands. A gas with a calculated vapour pressure counts as volatile above 1e-4 Pa, a sharp switch that can itself start or stop the growth. Only this cycle's own layers lend their curves, so another cycle on this face may crowd the same fragment differently. A molecule that may lie on top of the layer takes almost no room, so one that evaporates slowly can pile up past a layer. A metal complex's saddle is raised as its reactants are, and any other by the mean of its two sides. There are no hydrogen bonds between unlike species, so NH3 and H2O are hindered too much. In 5678 of our rev-vdW-DF2 calculations of a fragment or a saddle in a layer of another, made after this rule was chosen, the mean rise was 0.52 eV, and 0.80 eV by this rule, whose mean error was 0.50 eV (77% of the rises' mean size). 40% of those layers were of O, CO, Cl or F, and 75% on pure metals. A full layer can jam, since a step's products need their whole size in it, which can give a false lack of growth. Growth can be very sensitive to those sizes: making one residue 7% smaller cut one cycle's a hundredfold, and giving fragments that differ only in H their own sizes, in place of one, moved some onsets by over 200 K, in several functionals alike. The model also assumes that H crowds only H, that bare metal atoms crowd only each other, that a co-reactant's own O, N, halogen, Si, B, Al or Zn species crowd only each other (but for O beside a halide or oxide precursor), and that all the rest crowd each other. In DFT's layers those groups do crowd each other. The assumption stands in for a real layer's defects and for reactions on top of it, so the groups' amounts can add up to more than a real face holds. One further run has a single group."}, "checks_against_measurements": ["This model missed our pass mark against published processes (70% of each outcome right, and temperatures within 50 K, better than guessing their median and 75% in order). So did an earlier version, whose cases guided its changes. It ran at its own doses, on flat faces, and is fitted to no case, but wasn't built blind to any. Growth counted, self-limited or not, at any temperature that the paper tried, unless one foreign solid stayed favoured. The figures are rev-vdW-DF2's. Its new cases are too few for a pass. Of 6 processes that grew the metal, it grew it in 3, but all of those are just old cases with one more dose. In 6 that grew an oxide or a nitride, it grew no metal, but nothing else either. For 7 precursors, its temperatures of decomposition were a mean 219 K from the published ones (42% of the absolute temperature; +162 K with its sign), or 120 K (23%; +40 K) if their carbon can become graphite, against 85 K for guessing their median. Many of the published ones are only upper bounds, and one is disputed. On the old cases, which are no test of the changes, it grew the metal in 19 of the 24 that did (RPBE in 4, and rev-vdW-DF2 in 2 if every adsorbate crowds every other), and wrongly in 3 of the 11 that didn't. It was off by 78 K (16%; +58 K) in 18 lowest reported temperatures of growth, against 47 K for guessing, and by 267 K (50%; +255 K) in 8 of decomposition, or 126 K (24%; +37 K) with graphite, against 86 K. Temperatures outside 50 to 650 °C count as those ends, and without graphite 9 of the 15 precursors didn't decompose below 650 °C. Most of the processes that grew the metal burn the ligands of Ru, Rh or Ir, and none confirms the model's growth from a chloride, or of a silicide or an aluminide.", "Against the tabulated enthalpies of 26 whole reactions of 12 precursors (halides, carbonyls and RuO₄), for each molecule of precursor, the mean absolute error was 1.57 eV (47% of the mean size) in rev-vdW-DF2, 1.59 (47%) in r²SCAN+rVV10, 1.94 (57%) in optB88-vdW and 1.76 (52%) in RPBE. Every one was too far uphill in every method, so the methods' spread doesn't show this error. VASP repeated three of them in all but RPBE, and was a further 0.05 to 0.36 eV uphill (2% to 13% of the error). In rev-vdW-DF2, 93 differences between them of over 0.3 eV (5.1 on average) were 15% off, and 95% had the right sign. So rev-vdW-DF2 missed our pass mark (0.5 eV and 15%). For 3 that burn two precursors' ligands, the mean absolute error was 5.53 eV (8.9% of the mean size) in rev-vdW-DF2, 4.46 (7.1%) in r²SCAN+rVV10, 5.67 (9.1%) in optB88-vdW and 4.88 (7.8%) in RPBE. So rev-vdW-DF2 missed our pass mark (the same).", "Against 15 barriers of small molecules on Ru, Rh, Ir and NiAl, derived from measurements (three are those of functionals that match molecular beams, one of them RPBE), the mean absolute error was 0.41 eV (46% of the mean size) in rev-vdW-DF2, 0.50 (55%) in r²SCAN+rVV10, 0.35 (39%) in optB88-vdW and 0.16 (18%) in RPBE. On average rev-vdW-DF2 put the 7 from the gas 0.56 eV (77%) too low, the 5 splittings on the surface 0.29 eV (31%) too low and the 3 recombinations 0.28 eV (22%) too high. In rev-vdW-DF2, 29 differences between them of over 0.2 eV (0.87 on average) were 58% off, and 86% had the right sign. So rev-vdW-DF2 missed our pass mark (0.2 eV and 25%, with differences under 50% off and 85% right in sign). RPBE met it. Trends between faces are barely tested. No measured case had a halogen, a precursor or a large ligand, or was on Mo or a silicide.", "Against 9 binding energies of H, O and small molecules on Ru, Rh and Ir, derived from measurements, the mean absolute error was 0.33 eV (29% of the mean size) in rev-vdW-DF2, 0.49 (43%) in r²SCAN+rVV10, 0.33 (29%) in optB88-vdW and 0.29 (25%) in RPBE. In rev-vdW-DF2, all of them were too strong. RPBE's error is mostly that of NH₃ and two alkanes, which it binds too weakly or not at all. In rev-vdW-DF2, 7 differences between them of over 0.2 eV (0.61 on average) were 25% off, and 100% had the right sign. So rev-vdW-DF2 missed our pass mark (0.2 eV and 25%, with differences under 50% off and 85% right in sign). Trends between faces are barely tested. No measured case had a halogen, a precursor or a large ligand, or was on Mo or a compound."], "this_network": {"fragments": 47, "steps": {"with a saddle": 66, "with no saddle on their lowest proposed path": 2, "with an estimated top": 1, "dropped, since a fragment of theirs falls apart by itself": 2}, "layers": 8}, "how_steps_are_given": "Each functional's list is the reaction energy and the barrier (electronic, in eV), and log10 of the rate constant per second at 200, 300 and 400 °C. All are for the bare face, and count from reactants that lie apart, so crowding changes them. A rate is the constant times each reactant's coverage, and a landing's is for one site at its dose's pressure. The bonds and the prefactor are rev-vdW-DF2's, and the prefactor goes with the electronic barrier at 300 °C. The lists of fastest steps rank only scissions, chosen transfers and desorption, and not additions or most other reverse steps, which may be faster.", "cycle": {"simulation": "rev-vdW-DF2's at 250 °C", "outcome": "self-limited growth", "its last cycle's balance for each Mo atom, to two figures, without traces but with side reactions, which an endless supply of gas can make huge": "9 MoOF4(g) + 3.1 SiH4(g) → Mo(s) + 3.3 MoF5(g) + 0.051 MoF4(g) + 0.27 MoOF3(g) + 4.4 MoO2F2(g) + 1.8 SiF4(g) + 0.17 SiHF3(g) + 0.98 SiF2(g) + 0.15 SiH3F(g) + 5.8 H2(g)", "doubt": "For its gases to leave at 250 °C, the model's crowding has to weaken their binding: MoO2F2's by at least 2.0 eV, MoF5's by at least 1.9 eV and MoOF3's by at least 2.1 eV. On a real face they may stay, or react in another way.", "route": "One closed route along that cycle's net flows, for one unit of Mo. Others run beside it, so its net reaction needn't be the balance.", "net": {"reaction": "2 MoOF4(g) + 3/2 SiH4(g) → Mo(s) + MoO2F2(g) + 3/2 SiF4(g) + 3 H2(g)", "electronic energy, and free energy at 200, 300 and 400 °C with each gas at 1 bar, in eV": {"rev-vdW-DF2": [-5.65, -6.68, -6.88, -7.08], "r²SCAN+rVV10": [-6.04, -7.08, -7.27, -7.48], "optB88-vdW": [-5.52, -6.55, -6.75, -6.96], "RPBE": [-5.14, -6.17, -6.37, -6.57]}, "agreement": "The functionals agree on the sign at 300 °C, where they differ by up to 0.90 eV, or 13% of its mean size.", "by_other_methods": {"about": "Enthalpy at 298 K, partly from measurement. The gases and the solid's free atoms are in each method, in Gaussians, with rev-vdW-DF2's vibrations. The atoms condense by their elements' measured enthalpies of sublimation (CRC Handbook, 2000), and a compound forms from its elements in rev-vdW-DF2. It has no spin–orbit coupling, whose lowering of a heavy atom would put deposition further downhill. No rate or simulation uses it. Against the tabulated enthalpies of 12 reductions of gaseous halides and oxides by H₂, the mean absolute error was 0.46 eV (20% of the mean size) in ωB97M-V, 0.55 (23%) in ωB97M(2) and 0.35 (15%) in CCSD(T). So ωB97M-V missed our pass mark (0.5 eV and 15%). On the 26 reactions by which the slabs' methods were checked, the mean absolute error was 0.72 eV (21% of the mean size) in ωB97M-V, 0.85 (25%) in ωB97M(2) and 0.32 (9.4%) in CCSD(T). On the 3 that burn ligands, the mean absolute error was 1.68 eV (2.7% of the mean size) in ωB97M-V, 1.68 (2.7%) in ωB97M(2) and 0.32 (2.1%) in CCSD(T) (on the 1 that gave a value). No scored case had Rh or Ir.", "enthalpy_at_25_°C_eV": {"CCSD(T)": -8.39, "ωB97M-V": -7.8, "ωB97M(2)": -7.35}}}, "doses": [{"dose": "MoOF4", "sum": "2 MoOF4(g) + 3/2 Si* → Mo(s) + MoO2F2(g) + 3/2 SiF4(g)", "steps": [{"step": "MoOF4(g) → MoOF4*", "times": "2", "rev-vdW-DF2": [-3.61, 0.0, 3.8, 3.7, 3.7], "r²SCAN+rVV10": [-4.19, 0.0, 3.8, 3.7, 3.7], "optB88-vdW": [-3.7, 0.0, 3.8, 3.7, 3.7], "RPBE": [-2.01, 0.0, 3.8, 3.7, 3.7]}, {"step": "MoOF4* → MoOF3* + F*, with no saddle by assumption", "times": "2", "note": "Many starts of MoOF4* fell apart as they relaxed on the learned potential PET-MAD, so the simulation lets it split and rejoin with no saddle, beside any path that has one. DFT didn't test that.", "reaction_energy_eV": {"rev-vdW-DF2": -0.59, "r²SCAN+rVV10": -0.57, "optB88-vdW": -0.61, "RPBE": -0.79}}, {"step": "MoOF3* → MoOF2* + F*", "times": "2", "rev-vdW-DF2": [-0.16, 0.44, 8.0, 8.8, 9.4], "r²SCAN+rVV10": [-0.23, 0.38, 8.7, 9.4, 9.9], "optB88-vdW": [-0.16, 0.41, 8.3, 9.1, 9.6], "RPBE": [0.0, 0.64, 5.9, 7.0, 7.9], "bonds_at_the_saddle": "Mo–F 2.38 Å", "log10_prefactor": 12.7}, {"step": "Si* + F* → SiF*", "times": "3/2", "rev-vdW-DF2": [-0.21, 0.83, 4.1, 5.6, 6.7], "r²SCAN+rVV10": [-0.17, 1.03, 1.9, 3.8, 5.2], "optB88-vdW": [-0.18, 0.84, 3.9, 5.5, 6.6], "RPBE": [-0.44, 0.74, 5.0, 6.3, 7.3], "bonds_at_the_saddle": "F–Si 2.20 Å", "log10_prefactor": 12.9}, {"step": "SiF* + F* → SiF2*", "times": "3/2", "rev-vdW-DF2": [0.46, 0.75, 4.7, 6.1, 7.1], "r²SCAN+rVV10": [0.56, 0.9, 3.1, 4.8, 6.0], "optB88-vdW": [0.45, 0.76, 4.5, 6.0, 7.0], "RPBE": [0.38, 0.69, 5.4, 6.7, 7.6], "bonds_at_the_saddle": "F–Si 2.22 Å", "log10_prefactor": 12.7}, {"step": "SiF2* + F* → SiF3*", "times": "3/2", "rev-vdW-DF2": [-0.26, 0.31, 9.1, 9.7, 10.1], "r²SCAN+rVV10": [-0.25, 0.38, 8.4, 9.1, 9.6], "optB88-vdW": [-0.28, 0.3, 9.2, 9.8, 10.2], "RPBE": [-0.32, 0.34, 8.8, 9.5, 9.9], "bonds_at_the_saddle": "Si–F 2.38 Å", "log10_prefactor": 12.4}, {"step": "SiF3* + F* → SiF4*", "times": "3/2", "rev-vdW-DF2": [0.96, 1.12, 0.7, 2.9, 4.4], "r²SCAN+rVV10": [1.08, 1.16, 0.3, 2.5, 4.1], "optB88-vdW": [0.94, 1.13, 0.7, 2.8, 4.3], "RPBE": [0.49, 0.99, 2.2, 4.1, 5.4], "bonds_at_the_saddle": "Si–F 1.62 Å", "log10_prefactor": 12.7}, {"step": "SiF4* → SiF4(g)", "times": "3/2", "rev-vdW-DF2": [0.22, 0.22, 12.9, 13.1, 13.1], "r²SCAN+rVV10": [0.32, 0.32, 11.8, 12.2, 12.5], "optB88-vdW": [0.29, 0.29, 12.1, 12.5, 12.7], "RPBE": [-0.13, 0.0, 13.0, 13.1, 13.1], "log10_prefactor": 15.0}, {"step": "MoO2F2* → MoO2F* + F*", "rev-vdW-DF2": [-0.27, 0.45, 8.3, 9.2, 9.7], "r²SCAN+rVV10": [-0.36, 0.43, 8.5, 9.3, 9.9], "optB88-vdW": [-0.27, 0.42, 8.7, 9.4, 10.0], "RPBE": [-0.16, 0.48, 8.0, 8.9, 9.5], "bonds_at_the_saddle": "Mo–F 2.96 Å", "log10_prefactor": 13.1}, {"step": "MoO2F* → MoOF* + O*", "rev-vdW-DF2": [-0.43, 0.25, 10.0, 10.4, 10.8], "r²SCAN+rVV10": [-0.43, 0.22, 10.3, 10.7, 11.0], "optB88-vdW": [-0.46, 0.22, 10.3, 10.7, 11.0], "RPBE": [-0.49, 0.2, 10.5, 10.9, 11.1], "bonds_at_the_saddle": "Mo–O 2.97 Å", "log10_prefactor": 12.6}, {"step": "MoOF* → MoF* + O*", "rev-vdW-DF2": [-0.1, 0.67, 5.5, 6.8, 7.6], "r²SCAN+rVV10": [-0.15, 0.67, 5.6, 6.8, 7.7], "optB88-vdW": [-0.11, 0.65, 5.8, 7.0, 7.9], "RPBE": [-0.21, 0.56, 6.7, 7.7, 8.5], "bonds_at_the_saddle": "Mo–O 3.62 Å", "log10_prefactor": 12.7}, {"step": "MoOF2* + O* → MoO2F2*, with no saddle by assumption", "times": "2", "note": "Many starts of MoO2F2* fell apart as they relaxed on the learned potential PET-MAD, so the simulation lets it split and rejoin with no saddle, beside any path that has one. DFT didn't test that.", "reaction_energy_eV": {"rev-vdW-DF2": 0.38, "r²SCAN+rVV10": 0.44, "optB88-vdW": 0.4, "RPBE": 0.38}}, {"step": "MoO2F2* → MoO2F2(g)", "rev-vdW-DF2": [4.05, 4.05, -24.8, -17.4, -12.2], "r²SCAN+rVV10": [4.54, 4.54, -30.0, -21.7, -15.9], "optB88-vdW": [4.08, 4.08, -25.1, -17.6, -12.4], "RPBE": [2.51, 2.51, -8.3, -3.8, -0.7], "log10_prefactor": 18.3}, {"step": "MoF* → Mo* + F*", "rev-vdW-DF2": [0.16, 0.58, 6.5, 7.6, 8.3], "r²SCAN+rVV10": [0.12, 0.62, 6.1, 7.2, 8.0], "optB88-vdW": [0.13, 0.55, 6.8, 7.8, 8.5], "RPBE": [0.41, 0.72, 5.0, 6.3, 7.3], "bonds_at_the_saddle": "Mo–F 2.80 Å", "log10_prefactor": 12.7}, {"step": "Mo* → Mo(s)", "reaction_energy_eV": {"rev-vdW-DF2": -1.12, "r²SCAN+rVV10": -1.18, "optB88-vdW": -1.03, "RPBE": -0.99}}]}, {"dose": "SiH4", "sum": "3/2 SiH4(g) → 3 H2(g) + 3/2 Si*", "steps": [{"step": "SiH4(g) → SiH4*", "times": "3/2", "rev-vdW-DF2": [-2.45, 0.0, 5.2, 5.1, 5.1], "r²SCAN+rVV10": [-2.78, 0.0, 5.2, 5.1, 5.1], "optB88-vdW": [-2.26, 0.0, 5.2, 5.1, 5.1], "RPBE": [-1.83, 0.0, 5.2, 5.1, 5.1]}, {"step": "SiH4* → SiH* + 3 H*, with no saddle by assumption", "times": "3/2", "note": "Many starts of SiH4* fell apart as they relaxed on the learned potential PET-MAD, so the simulation lets it split and rejoin with no saddle, beside any path that has one. DFT didn't test that.", "reaction_energy_eV": {"rev-vdW-DF2": -1.16, "r²SCAN+rVV10": -1.28, "optB88-vdW": -1.14, "RPBE": -1.11}}, {"step": "SiH* → Si* + H*", "times": "3/2", "rev-vdW-DF2": [-0.37, 0.33, 10.1, 10.6, 11.0], "r²SCAN+rVV10": [-0.38, 0.41, 9.3, 9.9, 10.4], "optB88-vdW": [-0.34, 0.35, 9.8, 10.4, 10.8], "RPBE": [-0.27, 0.41, 9.2, 9.9, 10.4], "bonds_at_the_saddle": "Si–H 2.07 Å", "log10_prefactor": 13.5}, {"step": "2 H* → H2*, with no saddle by assumption", "times": "3", "note": "Many starts of H2* fell apart as they relaxed on the learned potential PET-MAD, so the simulation lets it split and rejoin with no saddle, beside any path that has one. DFT didn't test that.", "reaction_energy_eV": {"rev-vdW-DF2": 1.01, "r²SCAN+rVV10": 1.13, "optB88-vdW": 0.99, "RPBE": 0.95}}, {"step": "H2* → H2(g)", "times": "3", "rev-vdW-DF2": [0.4, 0.4, 10.5, 11.1, 11.6], "r²SCAN+rVV10": [0.49, 0.49, 9.5, 10.3, 10.9], "optB88-vdW": [0.35, 0.35, 11.0, 11.6, 11.9], "RPBE": [0.21, 0.21, 12.6, 12.8, 13.0], "log10_prefactor": 14.7}]}]}, "competing_reactions": {"fastest_steps_of_each_reactant_and_ligand": {"MoOF4*": [{"step": "MoOF4* → MoOF3* + F*, with no saddle by assumption", "values": "as above"}, {"step": "MoOF4* → MoF4* + O*", "rev-vdW-DF2": [-0.93, 0.13, 11.3, 11.6, 11.8], "r²SCAN+rVV10": [-0.98, 0.12, 11.4, 11.6, 11.8], "optB88-vdW": [-0.93, 0.12, 11.5, 11.7, 11.8], "RPBE": [-0.93, 0.1, 11.7, 11.9, 12.0], "bonds_at_the_saddle": "Mo–O 2.60 Å", "log10_prefactor": 12.7}, {"step": "MoOF4* → MoOF3* + F*", "rev-vdW-DF2": [-0.59, 0.18, 10.6, 10.9, 11.2], "r²SCAN+rVV10": [-0.57, 0.09, 11.5, 11.7, 11.8], "optB88-vdW": [-0.61, 0.17, 10.7, 11.0, 11.2], "RPBE": [-0.79, 0.37, 8.5, 9.2, 9.7], "bonds_at_the_saddle": "Mo–F 2.42 Å", "log10_prefactor": 12.5}, {"step": "MoOF4* → MoOF4(g)", "rev-vdW-DF2": [3.61, 3.61, -20.1, -13.5, -8.9], "r²SCAN+rVV10": [4.19, 4.19, -26.3, -18.6, -13.3], "optB88-vdW": [3.7, 3.7, -21.1, -14.4, -9.7], "RPBE": [2.01, 2.01, -3.1, 0.5, 3.0], "log10_prefactor": 18.2}], "SiH4*": [{"step": "SiH4* → SiH3* + H*", "note": "Its lowest proposed path had no saddle. Any further barrier is the height of a pose on that path over the lowest one.", "rev-vdW-DF2": [-0.37, 0.0, 13.0, 13.1, 13.1], "r²SCAN+rVV10": [-0.39, 0.0, 13.0, 13.1, 13.1], "optB88-vdW": [-0.36, 0.0, 13.0, 13.1, 13.1], "RPBE": [-0.36, 0.0, 13.0, 13.1, 13.1], "log10_prefactor": 13.1}, {"step": "SiH4* → SiH* + 3 H*, with no saddle by assumption", "values": "as above"}, {"step": "SiH4* → SiH4(g)", "rev-vdW-DF2": [2.45, 2.45, -10.3, -5.7, -2.6], "r²SCAN+rVV10": [2.78, 2.78, -13.8, -8.7, -5.1], "optB88-vdW": [2.26, 2.26, -8.3, -4.1, -1.2], "RPBE": [1.83, 1.83, -3.6, -0.2, 2.1], "log10_prefactor": 15.8}]}, "the_precursor_alone": {"about": "One dose and purge of the precursor on the clean face at 400 °C, in rev-vdW-DF2's simulation.", "gases_given_off_less_taken_up_per_nm2": {"MoOF4(g)": -6.8, "MoF5(g)": 2.8, "MoO2F2(g)": 0.8, "MoOF3(g)": 0.39, "MoF4(g)": 0.15}, "left_on_each_nm2": {"F*": 9.5, "O*": 4.8}, "doubt": "For its gases to leave at 400 °C, the model's crowding has to weaken their binding: MoF5's by at least 1.3 eV, MoO2F2's by at least 1.5 eV and MoOF3's by at least 1.5 eV. On a real face they may stay, or react in another way.", "one_of_its_routes": "MoOF4(g) → 1/5 Mo(s) + 4/5 MoF5(g) + O*", "steps": [{"step": "MoOF4(g) → MoOF4*", "values": "as above"}, {"step": "MoOF4* → MoF4* + O*", "times": "4/5", "values": "as above"}, {"step": "MoOF4* → MoOF3* + F*, with no saddle by assumption", "times": "1/5", "values": "as above"}, {"step": "MoOF3* → MoF3* + O*", "times": "1/5", "rev-vdW-DF2": [-0.43, 0.38, 8.9, 9.6, 10.1], "r²SCAN+rVV10": [-0.48, 0.34, 9.3, 9.9, 10.3], "optB88-vdW": [-0.42, 0.37, 9.0, 9.6, 10.1], "RPBE": [-0.37, 0.45, 8.1, 8.9, 9.5], "bonds_at_the_saddle": "Mo–O 2.86 Å", "log10_prefactor": 12.9}, {"step": "MoF3* → MoF2* + F*", "times": "1/5", "rev-vdW-DF2": [-0.44, 0.35, 9.0, 9.7, 10.1], "r²SCAN+rVV10": [-0.51, 0.34, 9.2, 9.8, 10.2], "optB88-vdW": [-0.47, 0.33, 9.2, 9.8, 10.3], "RPBE": [-0.25, 0.53, 7.1, 8.1, 8.8], "bonds_at_the_saddle": "Mo–F 2.26 Å", "log10_prefactor": 12.8}, {"step": "MoF2* → MoF* + F*", "times": "1/5", "rev-vdW-DF2": [0.3, 0.93, 4.0, 5.7, 6.9], "r²SCAN+rVV10": [0.25, 0.94, 3.9, 5.6, 6.8], "optB88-vdW": [0.3, 0.93, 4.0, 5.7, 7.0], "RPBE": [0.15, 0.79, 5.5, 6.9, 8.0], "bonds_at_the_saddle": "Mo–F 2.29 Å", "log10_prefactor": 13.9}, {"step": "MoF* → Mo* + F*", "times": "1/5", "values": "as above"}, {"step": "MoF4* + F* → MoF5*, with no saddle by assumption", "times": "4/5", "note": "Many starts of MoF5* fell apart as they relaxed on the learned potential PET-MAD, so the simulation lets it split and rejoin with no saddle, beside any path that has one. DFT didn't test that.", "reaction_energy_eV": {"rev-vdW-DF2": 0.63, "r²SCAN+rVV10": 0.6, "optB88-vdW": 0.64, "RPBE": 0.44}}, {"step": "MoF5* → MoF5(g)", "times": "4/5", "rev-vdW-DF2": [4.0, 4.0, -23.3, -16.0, -11.0], "r²SCAN+rVV10": [4.52, 4.52, -28.8, -20.6, -14.8], "optB88-vdW": [4.08, 4.08, -24.1, -16.7, -11.6], "RPBE": [2.62, 2.62, -8.6, -3.9, -0.6], "log10_prefactor": 19.2}, {"step": "Mo* → Mo(s)", "times": "1/5", "values": "as above"}]}, "by_thermodynamics": {"about": "Each reactant's most favourable overall reaction by itself or with the film, whatever its rate, among the calculated solids and this network's gases, by rev-vdW-DF2's free energy at 300 °C.", "MoOF4": "none", "SiH4": {"reaction": "3 Mo(s) + SiH4(g) → Mo3Si(s) + 2 H2(g)", "electronic energy, and free energy at 200, 300 and 400 °C with each gas at 1 bar, in eV": {"rev-vdW-DF2": [-1.44, -1.94, -2.03, -2.13], "r²SCAN+rVV10": [-1.55, -2.05, -2.14, -2.23], "optB88-vdW": [-1.19, -1.69, -1.78, -1.88], "RPBE": [-1.24, -1.74, -1.83, -1.93]}, "agreement": "The functionals agree on the sign at 300 °C, where they differ by up to 0.36 eV, or 19% of its mean size."}}, "decomposition_in_the_gas": {"method": "Single points in Gaussian bases in our DFT code, on PBE0-D3(BJ) structures, for the single steps that a search with the learned potential OrbMol-v2 found likeliest. Saddles have transition-state theory's rates, and bonds that break without one a ceiling, from rejoining at every collision. The rates are for 10 Pa of the vapour in 100 Pa of N2, and are forward ones alone, so less is lost where the products rejoin. Surfaces, chains and routes of several steps aren't counted, and can be far faster. Against 5 measured rates of silanes' and aluminium alkyls' eliminations at high pressure, the rates were off by a mean factor of 18.1 in ωB97M-V, 19.8 in PBE0-D3(BJ) and 86.0 in r²SCAN-D4. As free-energy barriers, in ωB97M-V, 8 differences between them of over 0.2 eV (0.68 on average) were 29% off, and 100% had the right sign. So ωB97M-V missed our pass mark (tenfold, with differences under 50% off and 85% right in sign). No transition metal's rate was checked, nor the slowing at low pressure. These rates aren't in the simulation.", "MoOF4": {"fastest_at_400_°C": "MoOF4 → MoOF3 + F", "log10 of a ceiling on the calculated channels' forward rate per second at 200, 300 and 400 °C": {"ωB97M-V": [-27.2, -19.4, -14.2], "PBE0-D3(BJ)": [-27.4, -19.6, -14.3], "r²SCAN-D4": [-32.3, -23.6, -17.5], "ωB97M(2)": [-28.7, -20.7, -15.2], "CCSD(T)": [-27.8, -19.9, -14.6]}}, "SiH4": {"fastest_at_400_°C": "SiH4 → SiH2 + H2", "doubts": ["This molecule is one of the check's. At 837 °C and high pressure, ωB97M-V's rate for single molecules is 7.4 times too slow."], "log10 of the calculated channels' forward rate per second at 200, 300 and 400 °C": {"ωB97M-V": [-13.9, -9.4, -6.3], "PBE0-D3(BJ)": [-14.8, -10.2, -6.9], "r²SCAN-D4": [-15.2, -10.5, -7.2], "ωB97M(2)": [-14.9, -10.2, -7.0], "CCSD(T)": [-14.4, -9.8, -6.7]}}}}, "simulated_growth": {"about": "Simulated every 25 °C. Growth is the metal's atoms a nm² in the last cycle, and counts from 0.15. It's unlimited, as in chemical vapour deposition, if it's over 30 or if a dose of the precursor by itself still deposits over a quarter as much after 200 to 1,900 s of it, on the shared steps, which lack any traps or routes that this cycle's add. That deposit may then still be changing, by tenfold or more. What one reactant deposits otherwise is named at about that share, and etching is a net loss of the metal. Such rates assume an endless supply of gas. Self-limited growth needn't be saturated, since the cycle may clear the residues that stop a reactant by itself. A window is where growth is self-limited, the metal's share of the deposit is within 9 at.% of the film's, the precursor doesn't go on depositing with its residues, and no foreign solid is named. One is named only if it's favoured at the end of every dose (in unlimited growth, of the precursor's), among the elements and the incomplete set of compounds, nearly all binary, that were calculated. The face also has to hold over one atom a nm² of each of its foreign elements, even if only in whole ligands, so a solid may be favoured within a window too. Of several, the one that gains most for each of its atoms is named, though another may be more stable. Where the cycles swing, and no solid passes that test in all of them, one that passes it in over half of them is named. All four functionals put every checked deposition from a halide, a carbonyl or RuO4 too far uphill, by about half of its enthalpy's mean size, so a lack of growth, or etching, may be false even where they agree.", "doubt": "MoF5 or MoO2F2 or MoOF3 leaves as fast as its vapour pressure in the model allows at 100 °C in rev-vdW-DF2; 50 °C in r²SCAN+rVV10; 50 and 150 °C in optB88-vdW. That rate is an upper bound, and the pressure can be several powers of ten off, so any etching, onset or end of growth there is unsure. At 50 °C in rev-vdW-DF2; 50 °C in optB88-vdW the cycles don't settle, but swing, and their mean is given. Such swings need the model's uniform layer, and may not be real. Whether rev-vdW-DF2 has a window rests on which adsorbates are assumed to crowd each other.", "rev-vdW-DF2": {"outcomes": {"50 °C": "self-limited growth, with solid MoSi2 favoured", "75 °C": "self-limited growth, with solid SiO2 favoured", "100 to 650 °C": "self-limited growth"}, "°C": [100, 150, 200, 250, 300, 350, 400], "Mo in a cycle": [5.5, 5.1, 5.5, 6.7, 7.8, 8.8, 9.8], "Mo from the precursor alone": [0, 0, 0, 0, 0, 0, 0], "where_the_layer_swings_from_cycle_to_cycle_so_that_the_last_ones'_mean_is_given": "50 °C"}, "r²SCAN+rVV10": {"outcomes": {"50 °C": "self-limited growth, with solid MoSi2 favoured", "75 to 100 °C": "self-limited growth, with solid SiO2 favoured", "125 to 600 °C": "self-limited growth", "625 to 650 °C": "no growth of Mo, with solid Si favoured"}, "°C": [100, 150, 200, 250, 300, 350, 400], "Mo in a cycle": [3.5, 1.8, 2.9, 3.9, 4.8, 5.1, 6.0], "Mo from the precursor alone": [0, 0, 0, 0, 0, 0, 0]}, "optB88-vdW": {"outcomes": {"50 °C": "self-limited growth, with solid SiO2 favoured", "75 to 625 °C": "self-limited growth", "650 °C": "no growth of Mo, with solid Si favoured"}, "°C": [100, 150, 200, 250, 300, 350, 400], "Mo in a cycle": [4.0, 4.9, 6.3, 7.4, 8.2, 8.9, 9.9], "Mo from the precursor alone": [0, 0, 0, 0, 0, 0, 0], "where_the_layer_swings_from_cycle_to_cycle_so_that_the_last_ones'_mean_is_given": "50 °C"}, "RPBE": {"outcomes": {"50 to 75 °C": "no growth of Mo", "100 to 425 °C": "self-limited growth", "450 °C": "no growth of Mo", "475 °C": "etching", "500 °C": "self-limited growth", "525 to 650 °C": "etching"}, "°C": [100, 150, 200, 250, 300, 350, 400], "Mo in a cycle": [0.65, 4.1, 7.1, 8.8, 9.5, 8.9, 6.2], "Mo from the precursor alone": [0, 0, 0, 0, 0, 0, 0], "still_changing_in_the_last_cycle": "450 °C", "where_the_layer_swings_from_cycle_to_cycle_so_that_the_last_ones'_mean_is_given": "50 °C", "at_75_°C_where_the_cycles_give_no_growth": {"left_on_each_nm2": {"Si*": 17, "F*": 8.0, "H*": 4.7, "O*": 3.4}, "most_limiting_step": "MoF* → Mo* + F*, in the dose and purge of MoOF4. Its barrier on the bare face is 0.72 eV. Made ten times faster both ways, it raises the growth a few cycles later from 0.1 to 0.79, the most of 25 tried that pile up no residue. Over the last 20 of 200 more cycles the mean growth is 0.79 with that haste, and 0.1 without. It makes a bare adatom, which real growth may not need."}}, "rev-vdW-DF2, if every adsorbate crowds every other": {"50 to 75 °C": "no growth of Mo, with solid MoSi2 favoured", "100 to 500 °C": "no growth of Mo, with solid SiO2 favoured", "525 to 575 °C": "no growth of Mo, with solid MoSi2 favoured", "600 °C": "self-limited growth, with solid MoO2 favoured", "625 to 650 °C": "no growth of Mo, with solid MoSi2 favoured"}, "rev-vdW-DF2, if a metal atom can join or leave the film with one halogen, as at a kink": {"50 °C": "self-limited growth, with solid SiO2 favoured", "75 to 625 °C": "self-limited growth", "650 °C": "no growth of Mo, with solid Si favoured"}}, "one_simulated_cycle": {"about": "Cycle 4 of rev-vdW-DF2's simulation at 250 °C, on each nm². Only the largest amounts are given.", "doses": [{"dose": "MoOF4", "gases_given_off_less_taken_up": {"MoOF4(g)": -60, "MoO2F2(g)": 29, "MoF5(g)": 22, "SiF4(g)": 12, "SiF2(g)": 5.8, "MoOF3(g)": 1.8, "MoF4(g)": 0.34}, "left_after_its_purge": {"O*": 8.1, "F*": 6.2}}, {"dose": "SiH4", "gases_given_off_less_taken_up": {"H2(g)": 39, "SiH4(g)": -21, "SiHF3(g)": 1.1, "SiH3F(g)": 0.99, "SiF2(g)": 0.78, "SiF4(g)": 0.045}, "left_after_its_purge": {"Si*": 18, "O*": 8.1}}]}, "simulated_window_up_to_400_°C": {"rev-vdW-DF2": "100 to 400 °C", "r²SCAN+rVV10": "125 to 400 °C", "optB88-vdW": "75 to 400 °C", "RPBE": "100 to 400 °C", "agreement": "All have one, and share 125 to 400 °C.", "rev-vdW-DF2, if every adsorbate crowds every other": "none", "rev-vdW-DF2, if a metal atom can join or leave the film with one halogen, as at a kink": "75 to 400 °C", "caveat": "Within rev-vdW-DF2's window, a long dose of the precursor by itself favours solid MoO2. It might go on decomposing on that solid, which the model can't show, so a real window may end far lower.", "solids_within_a_cycle": "At 250 °C rev-vdW-DF2 favours solid MoO2 after MoOF4, by 0.12 eV an atom; and Si after SiH4, by 2.68 eV an atom. The model keeps such atoms on top, for another dose to remove, so a real film may be less pure, or that solid.", "self-limited growth, without the window's other conditions": {"rev-vdW-DF2": "50 to 400 °C", "r²SCAN+rVV10": "50 to 400 °C", "optB88-vdW": "50 to 400 °C", "RPBE": "100 to 400 °C"}}}